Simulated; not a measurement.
{"formula": "Mg3ZnS4", "space_group": "P-43m", "property": "point defect", "of": {"defect": "Mg on Zn's site"}, "method": {"name": "r²SCAN supercell at one k-point, searched from several starting structures in PBEsol, corrected for its size, and set against HSE06's band edges", "program": "VASP 6.6.1, with our DFT code for the band edges and the permittivity, and pydefect 0.10.1 for the correction"}, "notes": ["An electron that might trap itself beside it wasn't sought. Only the nearest neighbours are listed, so longer bonds may be left out. HSE06 often makes so wide a gap too narrow, by a few tenths of an eV or, in the widest, by over 2 eV, so levels may lie further from one edge or both than is given, and one just inside the true gap may be missed. The edges' error also passes into the formation energies of charged states, and of those with a shallow or localised carrier.", "The remaining notes are on the crystal's structure and ground state.", "The gap in r²SCAN is typically 20 to 30% too narrow, by our tests."], "caution": "Some of these results are doubtful; see the notes after them.", "values": {"host_band_gap_eV": 4.1, "stable_charges": [0], "transition_levels": [], "formation_energy_with_fermi_level_at_valence_band_top_eV": {"+2": 0.54, "0": -0.05, "-1": 4.93}, "formation_energy_with_fermi_level_in_mid_gap_eV": -0.05, "growth_for_these_energies": {"favours_the_defect": "most", "chemical_potentials_from_elements_at_0_K_eV": {"Mg": -1.39, "Zn": 0.0}, "in_equilibrium_with": ["the phases into which the crystal would decompose, in its place", "solid MgS from the Materials Project", "solid ZnS from the Materials Project"]}}, "structure": {"cell": {"a": 5.594}, "sites": [["Mg", "3c", 0, 0.5, 0.5], ["Zn", "1a", 0, 0, 0], ["S", "4e", 0.2437, 0.2437, 0.2437]], "relaxed_in": "r²SCAN", "starting_structure": "a calculated one from the Alexandria database"}, "ground_state": {"method": "r²SCAN", "program": "our DFT code", "energy_above_hull_meV_per_atom": 35, "magnetic_order": "none"}, "notes_on_the_results": {"notes": ["Charges from +2 to −2 were calculated, in a supercell of 48 atoms whose images lie 9.7 Å apart. There, at one mean-value k-point, away from Γ, VASP relaxed 17 defect structures with PBEsol, and then, with r²SCAN, the best at each charge that the defect held. A relaxation stops, often at its first step in the second functional, once it is predicted to gain under 4 meV more in the first or 8 meV in the second, and that gain is counted. One that runs out of steps may have up to 50 meV left. The size correction (after Kumagai and Oba) uses a static permittivity of 6.8.", "Aligned by the mean electrostatic potential, HSE06's valence-band top lies 0.45 eV below r²SCAN's, and its conduction-band bottom 0.08 eV above r²SCAN's, whose gap is 3.57 eV with the supercell's settings. Unless it is said below, a deep level stays put while those edges move, so its depth changes by that edge's shift.", "The defect is neutral at every Fermi level, with no level in the gap. No positive state was found to be stable in the gap (though the crossing (+2/0) lies only 0.30 eV inside the valence band).", "At a charge of 0, it has 4 S at 2.46 Å, where Zn had 4 S at 2.36 Å.", "At a charge of +2 it or the atoms near it can rearrange, but the best such structure that was found misses being stable by 0.59 eV where it comes nearest: it has 4 S at 2.34 to 2.49 Å, where Zn had 4 S at 2.36 Å, and lies 0.6 Å off the site, and 2 S atoms have moved 0.9 Å off their sites, and two S have formed a bond of 2.13 Å.", "These energies put the crystal 35 meV per atom above its competing phases of other formulas, so it is taken as level with them, which narrows the chemical potentials' range or fixes them.", "With the Fermi level at the valence-band top, the formation energy is 10.15 eV at a charge of −2. By these runs that charge is never stable, and in a larger cell the defect may not keep it.", "When neutral it costs about nothing, so it mixes freely with the host."], "on_the_method": {"known_error": "This sort of defect wasn't checked systematically, but donors' levels deeper than 0.1 eV were 0.4 eV from measured ones on average, and anion vacancies' 0.6 eV; formation energies were 0.5 eV off for Schottky and Frenkel pairs, nearly all in halides, and a like calculation of neutral oxygen vacancies was 0.8 eV off."}}, "run_times": {"this_property": ["Our DFT code, r²SCAN single point (8 atoms, 54 k-points): 2 s on 4 vCPUs (AMD EPYC 9R45).", "Our DFT code, HSE06 single point (8 atoms, 32 k-points): 11 s on 16 vCPUs (AMD EPYC).", "Our DFT code, r²SCAN single point with band energies (8 atoms, 108 k-points, bands at 4 k-points): 6 s on 4 vCPUs (AMD EPYC).", "Our DFT code, r²SCAN DFPT Γ-point phonons, permittivity and Born charges with their ground state (8 atoms, 54 k-points, further k-points of its own for the field's response): 38 s on 4 vCPUs (AMD EPYC).", "pydefect, finite-size charge corrections, 20 runs: 2 to 4 s each on 4 vCPUs (AMD EPYC), summing to 53 s.", "Its runs, timed or not, include those on the perfect crystal, and any on an element, but not those behind its hull of competing phases."]}}